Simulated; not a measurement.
{"formula": "Rb2Pt3S4", "space_group": "Fmmm", "property": "point defect", "of": {"defect": "Rb on Pt's site", "site": ["Pt", "8e", 0.25, 0.25, 0]}, "method": {"name": "HSE06 supercell at one k-point, with the atoms held where r²SCAN+rVV10 left them after a search in PBEsol, and corrected for its size", "program": "VASP 6.6.1, with our DFT code for the band gap and the permittivities, and pydefect 0.10.1 for the correction", "known_error": "This sort of defect wasn't checked systematically, but donors' levels deeper than 0.1 eV were 0.3 eV from measured ones on average, and anion vacancies' 0.5 eV; it binds localised holes less deeply than our study in r²SCAN, by up to 2 eV in the widest gaps."}, "notes": ["Charges from +3 to −1 were calculated, in a supercell of 54 atoms whose images lie 10.9 Å apart. There, at one mean-value k-point, away from Γ, VASP relaxed 15 defect structures with PBEsol, and then, with r²SCAN+rVV10, the best at each charge that the defect held. A relaxation stops, often at its first step in the second functional, once it is predicted to gain under 4 meV more in the first or 8 meV in the second, and that gain is counted. One that runs out of steps may have up to 50 meV left. The size correction (after Kumagai and Oba) uses a static permittivity of 6.9 to 10.1 by axis. Of two sites it is on the one that is lowest at a charge of −1, by 0.76 eV in PBEsol. Its other charges were started only there, and on another site its levels may differ.", "Only the nearest neighbours are listed, so longer bonds may be left out.", "The remaining notes are on the crystal's structure and ground state.", "The gap in r²SCAN+rVV10 is typically 20 to 30% too narrow, by our tests."], "caution": "Some of these results are doubtful; see the notes after them.", "structure": {"cell": {"a": 6.344, "b": 10.894, "c": 12.715}, "sites": [["Rb", "8i", 0, 0, 0.3479], ["Pt", "4a", 0, 0, 0], ["Pt", "8e", 0.25, 0.25, 0], ["S", "16m", 0, 0.1671, 0.1172]], "relaxed_in": "r²SCAN+rVV10", "starting_structure": "a measured one from the Crystallography Open Database"}, "values": {"host_band_gap_eV": 2.37, "stable_charges": [0, -1], "further_charges_may_be_stable": true, "transition_levels": [{"charges": "0/-1", "above_valence_band_eV": 0.43, "below_conduction_band_eV": 1.93}]}, "ground_state": {"method": "r²SCAN+rVV10", "program": "our DFT code", "energy_above_hull_meV_per_atom": 16, "magnetic_order": "none"}, "notes_on_the_results": {"notes": ["VASP then ran HSE06 on three of the defect's structures and on the perfect cell, with the atoms held. Those are the states that were stable in r²SCAN or might become so, and the hybrid hasn't tested any other charge. The valence-band top is the perfect cell's highest level, moved by r²SCAN's step from its k-point to the true top, and the gap of 2.4 eV is HSE06's by our DFT code. These values leave out spin–orbit coupling, which narrows the ground state's gap by 0.02 eV.", "As the Fermi level rises through the gap, the defect's charge goes from 0 to −1. (0/−1) lies 0.43 eV above the valence-band top and 1.93 eV below the conduction-band bottom. No positive state was found to be stable in the gap (but no starting structure put a second hole into the first one's distortion).", "Counting from the valence-band top, the study from r²SCAN+rVV10's energies, in the same gap, has (0/−1) at 0.64 eV. That study's energy at a charge of 0 isn't plain r²SCAN's, whose self-interaction tends to spread a carrier. The trapped hole's energy is taken from its orbital, as calculated in the same structure without that carrier.", "At a charge of −1, it has 4 S at 2.97 Å and 4 Pt at 3.33 to 3.37 Å, where Pt had 4 S at 2.36 Å and 4 Pt at 3.16 Å. At a charge of 0, with one unpaired electron and 54% of the atoms' spin on three Pt and two S, it has 4 S at 2.98 Å and 4 Pt at 3.37 to 3.45 Å, where Pt had 4 S at 2.36 Å and 4 Pt at 3.16 Å, and 4 S atoms have moved 0.7 Å away from the defect's site.", "With self-interaction taken out, the study in r²SCAN traps a hole 0.64 eV from the valence-band top, at a charge of 0. Methods can differ by half an eV or more on such a carrier, even on one structure.", "These further numbers aren't settled. Another state at a charge of 0 isn't counted, since a carrier has a wide orbital, which in so small a cell gains too much by exchange with itself. If it is counted, then by HSE06's own states, at 0 and −1, (0/−1) lies 0.50 eV above the valence-band top. The energy of so spread a hole depends on the cell. At its one k-point, the perfect crystal's highest filled level lies 0.11 eV below the valence-band top, and the hole gains up to 0.10 eV by exchange with itself.", "Another form of this crystal is 1 meV per atom lower, so this one may be unstable to a distortion that this supercell can't hold."]}, "run_times": {"this_property": ["Our DFT code, r²SCAN single point, 2 runs (9 atoms): 6 s (45 k-points) and 10 s (180 k-points) on 4 vCPUs (AMD EPYC).", "Our DFT code, r²SCAN single point with band energies, 3 runs (9 atoms, 45 k-points): from 6 s (bands at 15 k-points) to 13 s (bands at 60 k-points) on 4 vCPUs (AMD EPYC), summing to 27 s.", "Our DFT code, HSE06 single point with band energies (9 atoms, 45 k-points, bands at 6 k-points): 73 s on 16 vCPUs (Intel Xeon).", "Our DFT code, r²SCAN single point with band energies (9 atoms, 5×5×5 k-mesh, bands at 4 k-points): 12 s on 4 vCPUs (Intel Xeon).", "Our DFT code, r²SCAN DFPT Γ-point phonons, permittivity and Born charges with their ground state (9 atoms, 105 k-points, further k-points of its own for the field's response): 27 s on 16 vCPUs (AMD EPYC).", "pydefect, finite-size charge corrections, 23 runs: 2 to 3 s each on 4 vCPUs, summing to 58 s.", "Its runs, timed or not, include those on the perfect crystal, and the semilocal search for the defect's structures."]}}